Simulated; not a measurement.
{"film": "amorphous TeO₂", "guest": "Ag", "charge": "0", "method": "Plane-wave PAW DFT in our DFT code, at Γ, in fixed periodic cells with one added atom of the guest. Many starts were proposed by a learned potential, and r²SCAN found every structure here, with a cutoff of 330 eV, coarse grids and a held total spin. Energies are single points at those structures, with a free spin and the program's search for lower electronic states, in r²SCAN, r²SCAN+rVV10 and PBEsol at 570 eV, and in HSE06 and DD-PBE0 at 510 eV. (The cutoffs are smooth, and the program's warnings quote their upper ends, 10% higher.) Another method may prefer another site, spin or path than r²SCAN's. DD-PBE0 is PBE0 with 1/ε∞ of exact exchange, here 0.22. A full shell with a wide gap was tested for a magnetic state only in r²SCAN. There is no spin–orbit coupling, and no thermal or zero-point term. A cell's highest filled and lowest empty Kohn–Sham levels are given where they lie at the guest, shifted for its images, which can put them outside the gap.", "cells": "The film is modelled by 6 periodic cells, with no surface, which were chosen from 8 for a low energy and a wide gap. First the learned potential PET-MAD-S 1.6 quenched them from the melt at a median rate of about 50 K/ps, with springs to keep hot anions from pairing. r²SCAN, in an earlier build of our DFT code, then aged each by keeping whichever of over 100 local disturbances lowered it, and r²SCAN+rVV10 relaxed it to zero stress. This record uses 2 of them.", "check_against_measurements": "This film and charge haven't been checked. In the method's main check, which it missed, singly charged ions' barriers in SiO₂ and As₂Se₃ were about a quarter too low. Six looser comparisons were from 56% too low to 31% too high, and four disputed or doubtful measurements were missed by factors of 2 to 9.", "known_errors": "Cells' barriers scatter by a median 21% of their mean. A missed chain leaves a barrier too high, and a missed site too low. Searched twice as hard from another seed, 11 barriers under 2.8 eV moved by a mean of 7% (37% at worst). Higher ones are usually too high: 11 moved by a mean of 12% (39% at worst), mostly downwards. The RPA, at r²SCAN's structures, differed from 113 full shells' barriers by a mean of 4%, and VASP's r²SCAN from 14 barriers by 1%. In cells four times as large, 9 barriers at charge +1 moved by a mean of 1.4%, and 3 other saddles weren't found again. Real films have rarer and deeper traps, and other defects, than a few small cells do.", "film_alone": {"atoms_in_a_cell": {"O": 68, "Te": 34}, "density_g_per_cm3": 5.61, "r²SCAN_permittivity_at_Γ_as_a_median_of_three_cells": {"static": 24.56, "optical": 4.49}, "gap_at_Γ_eV": {"r²SCAN": 3.12, "r²SCAN+rVV10": 3.09, "PBEsol": 2.74, "HSE06": 3.91, "DD-PBE0": 4.42}}, "definitions": "A cell's barrier is the highest top on the lowest chain of hops found that takes the guest from its lowest site to a site at least 10 Å away, and counts from the lowest site. The search, in r²SCAN, pulled the guest from the low sites in many directions, ran elastic bands between some of them, converged the saddles that mattered, and relaxed to both sides of each. The other methods were run only at the first site and r²SCAN's one or two highest tops, so they can miss their own highest. It's that atom's own barrier, with no field and no other defect. The charge is the whole cell's, and the barrier has no correction for its images. The film's strain energy is that of its atoms as they stand, with the guest taken away, over the untouched film. Its lasting change compares the last site with the first, each emptied and relaxed. Two of the film's atoms count as bonded up to 0.33 Å over their covalent radii's sum, unless both are Si, Ge, B or P and they share two or more N, O or C neighbours. A bond is listed as broken or made only if their distance also changes by over 0.5 Å, and a metal's contacts with metals, Si or Ge aren't listed.", "this_charge's_mean_energy_over_the_stablest_at_mid-gap_eV": {"r²SCAN": 0.81, "HSE06": 0.97}, "mean_barrier_eV": {"r²SCAN": 1.04, "r²SCAN+rVV10": 1.04, "PBEsol": 0.94, "HSE06": 1.08, "DD-PBE0": 1.08}, "methods_spread_percent_of_r²SCAN's": 13, "methods_agree_on_the_cells'_order": true, "rates": {"about": "log₁₀ of the rate a second of such a move, from each method's mean barrier, with an assumed prefactor of 10¹³ a second, no field, and the film and the charge unchanged. An error of 0.2 eV is 1.5 powers of ten at 400 °C.", "100 °C": {"r²SCAN": -1.0, "r²SCAN+rVV10": -1.0, "PBEsol": 0.3, "HSE06": -1.6, "DD-PBE0": -1.6, "r²SCAN's_slowest_and_fastest_cells": [-2.1, -0.1]}, "400 °C": {"r²SCAN": 5.2, "r²SCAN+rVV10": 5.2, "PBEsol": 6.0, "HSE06": 4.9, "DD-PBE0": 4.9, "r²SCAN's_slowest_and_fastest_cells": [4.7, 5.7]}}, "by_cell": {"cell 1": {"search": "161 pulls and 12 bands met 68 sites and 24 converged saddles, in 6,630 force calls, of which the last 4,352 gained little or nothing.", "barrier_eV": {"r²SCAN": 1.12, "r²SCAN+rVV10": 1.1, "PBEsol": 1.12, "HSE06": 1.16, "DD-PBE0": 1.17}, "r²SCAN": {"lowest_site": {"film's_bonds_changed": {"made": {"Te–O": 1}}, "neighbours_Å": "O 2.36, O 2.52, O 2.54, Te 2.70, Te 3.18", "guest's_Bader_charge_e": 0.55, "cell's_moment_μB": 1.0, "guest's_Hirshfeld_moment_μB": 0.12, "lowest_empty_level": {"over_the_film's_valence_edge_eV": 1.73, "share_on_the_guest": 0.14}, "film's_strain_energy_eV": 2.0, "atoms_within_3.6_Å_of_the_guest_xyz": "O 1.95 0.80 1.06; O -0.07 2.51 0.19; O 0.79 1.28 -2.04; Te -2.60 -0.73 0.01; O 2.04 -1.81 0.56; O -0.14 -2.15 1.91; O 1.44 -1.15 -2.36; Te -0.74 1.23 2.84; Te -0.04 -0.18 -3.27; O -0.08 -3.31 -0.62; Te 3.01 -0.31 -1.67; Te 2.81 -0.59 1.94"}, "highest_top": {"distance_from_the_lowest_site_Å": 4.1, "film's_bonds_changed_since_then": {"broken": {"Te–O": 2}, "made": {"Te–O": 2}}, "neighbours_Å": "O 2.24, O 2.28, O 2.32, O 2.49", "guest's_Bader_charge_e": 0.65, "cell's_moment_μB": 1.0, "guest's_Hirshfeld_moment_μB": 0.03, "film's_strain_energy_eV": 2.76, "atoms_within_3.6_Å_of_the_guest_xyz": "O 0.95 -1.71 -1.09; O -2.01 -0.88 0.63; O 0.86 2.15 0.21; O 1.87 -0.71 1.49; O -0.42 0.89 2.58; Te -2.69 0.43 -0.64; O -1.85 2.21 0.41; Te 2.80 1.33 0.61; Te 1.79 -2.57 0.80; Te -0.36 2.93 1.45; Te 1.97 -0.92 -2.48; O -0.39 -1.95 2.64; Te 1.13 0.20 3.29"}, "hops": [{"top_eV": 0.68, "neighbours_at_the_top_Å": "O 2.11, Te 2.55, Te 2.84", "next_site_eV": 0.15, "neighbours_there_Å": "O 2.14, O 2.14, Te 3.12, Te 3.28", "guest_moves_Å": 3.5, "film's_largest_move_Å": 1.3, "lesser_sites_passed": 4}, {"top_eV": 1.12, "neighbours_at_the_top_Å": "O 2.24, O 2.28, O 2.32, O 2.49", "next_site_eV": 0.8, "neighbours_there_Å": "O 2.29, O 2.32, O 2.37, O 2.48, O 2.55", "guest_moves_Å": 3.5, "film's_largest_move_Å": 1.5}, {"top_eV": 1.06, "neighbours_at_the_top_Å": "O 2.11, O 2.27, O 2.39, O 2.51, O 2.69", "next_site_eV": 0.51, "neighbours_there_Å": "O 2.19, O 2.31, O 2.36, O 2.70, Te 2.87", "guest_moves_Å": 3.0, "film's_largest_move_Å": 1.2, "lesser_sites_passed": 2}, {"top_eV": 0.95, "neighbours_at_the_top_Å": "O 2.29, O 2.31, O 2.32, O 2.33, Te 2.77", "next_site_eV": 0.25, "neighbours_there_Å": "O 2.33, O 2.35, O 2.38, Te 2.90, Te 3.19, Te 3.31", "guest_moves_Å": 3.3, "film's_largest_move_Å": 0.6}, {"top_eV": 0.64, "neighbours_at_the_top_Å": "O 2.12, O 2.18, Te 2.87, Te 3.02", "next_site_eV": 0.56, "neighbours_there_Å": "O 2.05, O 2.08, Te 2.89", "guest_moves_Å": 3.4, "film's_largest_move_Å": 0.6}], "film's_bonds_changed_at_the_end": {"broken": {"Te–O": 1}}, "lasting_change_in_the_film_eV": 0.0}}, "cell 2": {"search": "217 pulls and 21 bands met 59 sites and 20 converged saddles, in 5,747 force calls, of which the last 3,787 gained little or nothing.", "barrier_eV": {"r²SCAN": 0.97, "r²SCAN+rVV10": 0.99, "PBEsol": 0.77, "HSE06": 0.99, "DD-PBE0": 0.99}, "r²SCAN": {"lowest_site": {"film's_bonds_changed": {"broken": {"Te–O": 2}, "made": {"Te–O": 1}}, "neighbours_Å": "O 2.25, O 2.32, O 2.39, O 2.46", "guest's_Bader_charge_e": 0.67, "cell's_moment_μB": 1.0, "guest's_Hirshfeld_moment_μB": 0.01, "film's_strain_energy_eV": 2.17, "atoms_within_3.6_Å_of_the_guest_xyz": "O 2.20 -0.44 -0.18; O -1.79 -0.60 1.35; O -0.91 0.48 -2.16; O -1.22 2.13 -0.08; O 1.25 -0.55 2.45; O -0.42 2.12 2.39; Te 1.91 -1.89 -1.87; Te 2.91 -0.35 1.57; O 1.53 -0.39 -2.95; Te -2.79 -1.84 -0.46; Te -2.20 0.80 2.50; Te 0.28 3.26 1.07; Te -2.05 2.21 -1.78; O 2.72 1.53 1.64"}, "highest_top": {"distance_from_the_lowest_site_Å": 4.4, "film's_bonds_changed_since_then": "none", "neighbours_Å": "O 2.23, O 2.43, O 2.51, Te 2.58, O 2.69, Te 2.79", "guest's_Bader_charge_e": 0.61, "cell's_moment_μB": 1.0, "film's_strain_energy_eV": 2.75, "atoms_within_3.6_Å_of_the_guest_xyz": "O 0.74 -1.99 -0.70; O -0.25 1.62 -1.80; O 0.78 -0.28 2.37; Te -2.36 0.71 0.77; O 0.56 2.55 0.64; Te 2.69 -0.74 0.13; O -1.00 -0.98 -2.59; O -2.10 2.60 0.17; Te -0.54 3.21 -0.88; O 2.91 1.68 -0.76; Te 0.00 -2.78 -2.20"}, "hops": [{"top_eV": 0.97, "neighbours_at_the_top_Å": "O 2.23, O 2.43, O 2.51, Te 2.58, O 2.69, Te 2.79", "next_site_eV": 0.32, "neighbours_there_Å": "O 2.26, O 2.36, O 2.44, O 2.50, O 2.51, Te 2.71", "guest_moves_Å": 6.5, "film's_largest_move_Å": 0.7, "lesser_sites_passed": 2}, {"top_eV": 0.79, "neighbours_at_the_top_Å": "O 2.21, O 2.29, O 2.49, O 2.71, Te 2.87", "next_site_eV": 0.56, "neighbours_there_Å": "O 2.28, O 2.48, O 2.59, Te 2.77, Te 3.14", "guest_moves_Å": 2.8, "film's_largest_move_Å": 0.5}, {"top_eV": 0.76, "neighbours_at_the_top_Å": "O 2.24, O 2.30, Te 2.68", "next_site_eV": 0.11, "neighbours_there_Å": "O 2.32, O 2.35, O 2.46, O 2.49", "guest_moves_Å": 4.9, "film's_largest_move_Å": 0.4, "lesser_sites_passed": 2}, {"top_eV": 0.95, "neighbours_at_the_top_Å": "O 2.18, O 2.19, O 2.38, O 2.56, Te 2.88", "next_site_eV": 0.29, "neighbours_there_Å": "O 2.30, O 2.34, O 2.34, O 2.44, Te 2.90, Te 3.17", "guest_moves_Å": 6.6, "film's_largest_move_Å": 0.4}], "film's_bonds_changed_at_the_end": "none", "lasting_change_in_the_film_eV": 0.0}}}, "doubts": ["Some of these results are doubtful; see the notes after them."], "notes_on_the_results": {"doubts": ["At the highest top in cell 1, in r²SCAN, r²SCAN+rVV10, PBEsol, HSE06 and DD-PBE0, much of the spin lies in the film, away from the guest.", "At the lowest site in cell 2, in r²SCAN, r²SCAN+rVV10, PBEsol, HSE06 and DD-PBE0, much of the spin lies in the film, away from the guest.", "At the highest top in cell 2, in r²SCAN, r²SCAN+rVV10, PBEsol, HSE06 and DD-PBE0, much of the spin lies in the film, away from the guest."]}, "run_times": ["further relaxations at one charge, in r²SCAN at the searches' cutoff, in our DFT code, 2 runs (103 atoms): 85 to 118 s each on one H100.", "a stretch of the search for hops, in r²SCAN at the searches' cutoff, in our DFT code, 2 runs (103 atoms): 1,165 to 1,183 s each on one H100.", "bands that could complete a lower chain, in r²SCAN at the searches' cutoff, in our DFT code (103 atoms): 109 s on one H100.", "single points in r²SCAN, with the search for lower states, in our DFT code, 6 runs (102 to 103 atoms): 213 to 1,224 s each on 8 vCPUs (AMD EPYC 9755).", "single points in r²SCAN, then r²SCAN+rVV10, then PBEsol, with the search for lower states, in our DFT code, 6 runs (103 atoms): 325 to 539 s each on 8 vCPUs (AMD EPYC 9755).", "single points in HSE06, then DD-PBE0, with the search for lower states, in our DFT code, 6 runs (103 atoms): 23 to 44 s each on one H100.", "relaxations of the film with the guest taken out, in r²SCAN at the searches' cutoff, in our DFT code, 2 runs (102 atoms): 503 to 593 s each on 4 vCPUs (AMD EPYC 9755)."]}